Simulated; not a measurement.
{"formula": "Ca4MgRu", "space_group": "C2/c", "property": "orbital make-up of the electronic states", "method": {"name": "r²SCAN, with Löwdin's projections of the states", "program": "our DFT code", "known_error": "In our tests on 61 crystals, our DFT code and VASP agreed within 0.05 eV on a centre and 1 point on a share nine times in ten, but another choice of orbitals often changes a share by 10 to 60% of itself, and typically moves a centre by 0.1 eV, or by 0.3 for an early metal's d and 0.7 for a metal's p."}, "notes": ["Our DFT code projects the states on free atoms' orbitals, made orthogonal by Löwdin's method, and our own script averages over energy, so counts and shares are approximate.", "A shell's centre is the mean energy of the middle 80% of its filled states, over all its element's atoms, and its marks are the means around their 10% and 90% points. Its count includes its share of the bonds, so a formally empty shell has one too.", "Energies are from the Fermi level, and states are counted down to −12 eV. A shell may have gaps between its marks, so its centre is a mean and needn't be a level. Weight in a distant band can pull a mark far out, and the centre too.", "Densities of states are of both spins, and are converged to about 5%, except beside narrow peaks and in dips. Those at the Fermi level are averaged over about 0.1 eV, so beside a steep edge they take in its tail.", "The rest of the states lies in shells that aren't named, such as most elements' outer s, or in no orbital, as between the atoms. Most metals' empty p shells aren't projected on, so their neighbours' counts and shares take in part of that weight.", "The empty d shell of Ca is projected on for the shares, and not for the counts.", "The d shell of Ca is wide enough to take in part of the neighbours' states, so its weight at the Fermi level can be too high.", "The remaining notes are on the crystal's structure and ground state.", "r²SCAN can give a metal moments that are too large, or that the real one lacks, and can choose the wrong order."], "caution": "The crystal's structure or ground state is in some doubt; see the notes after the results.", "structure": {"cell": {"a": 9.413, "b": 13.952, "c": 6.042, "beta": 108.76}, "sites": [["Ca", "8f", 0.1064, 0.1666, 0.0566], ["Ca", "8f", 0.2231, 0.423, 0.3645], ["Mg", "4e", 0, 0.6228, 0.25], ["Ru", "4e", 0, 0.0007, 0.25]], "relaxed_in": "r²SCAN", "starting_structure": "a calculated one from the Alexandria database"}, "values": {"filled_shells": {"Ru 4d": {"electrons_per_atom": 8.1, "centre_eV": -1.52, "lower_mark_eV": -2.4, "upper_mark_eV": -0.7}}, "states_at_the_fermi_level_per_eV_per_atom": 0.69, "mean_states_per_eV_per_atom_in_ranges_from_the_fermi_level": {"−1.5 to 0 eV": 0.88, "−0.3 to 0 eV": 0.7, "0 to 0.3 eV": 0.69, "0 to 1.5 eV": 0.89}, "shares_at_the_fermi_level_percent": {"Ca 3d": 45, "Ru 4d": 19, "the rest": 36}, "states_at_the_fermi_level_per_eV_per_atom_of_its_element": {"Ca 3d": 0.47, "Ru 4d": 0.77}}, "ground_state": {"method": "r²SCAN", "program": "our DFT code", "energy_above_hull_meV_per_atom": 79, "magnetic_order": "antiferromagnetic"}, "notes_on_the_results": {"notes": ["Within 1.5 eV of the Fermi level the density of states, per eV and atom and averaged over about 0.1 eV, is highest (1.39) at the lower end of that range. Within 1.5 eV of the Fermi level it is lowest (0.68) at −0.45 eV.", "The remaining notes are on the crystal's structure and ground state.", "The ground state leaves out spin–orbit coupling, which is strong on Ru, and can change or remove the moments, and with them the order and any gap."]}, "run_times": {"this_property": ["Our DFT code, r²SCAN single point with density of states, 2 runs (24 atoms, 72 k-points, 480-point k-mesh for the density of states, spin-polarised): 10 to 12 min each on 16 vCPUs (Intel Xeon).", "Of these, the runs added for the analysis of the shells (methods run: r²SCAN) used 3.1 vCPU-hours.", "Of these, the runs added for the analysis of the Fermi level (methods run: r²SCAN) used 2.7 vCPU-hours.", "A calculation may also rest on runs that weren't added for it."]}}